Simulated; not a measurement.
{"formula": "Cs3ZnI5", "space_group": "Pnma", "property": "band gap", "method": {"name": "HSE06, without phonons or spin–orbit coupling, but for the values that name the coupling", "program": "dft"}, "notes": ["The change that spin–orbit coupling makes to the gap is from HSE06 made self-consistent with it.", "HSE06's band edges weren't searched for again with the coupling, so its gap with that may really be narrower."], "caution": "The crystal's structure or ground state is in some doubt; see the notes after the results.", "values": {"band_gap_eV": 4.27, "gap_type": "direct", "valence_top_at": "Γ", "conduction_bottom_at": "Γ", "least_direct_gap_eV": 4.27, "band_gap_with_spin_orbit_eV": 3.99, "least_direct_gap_with_spin_orbit_eV": 3.99}, "measured": ["The measured optical gap is 4.33 eV, from a Tauc plot, at an unstated temperature, by diffuse reflectance, on crystals, taken here to be of the form with space group Pnma (Babu et al., ACS Applied Materials & Interfaces, 2023).", "A measured optical gap includes the effect of vibrations, which usually narrow it, by as much as 1 eV in the widest gaps. The exciton's binding lowers it too, and only some calculations include that. It can lie above a calculated one where the gap is indirect or forbidden, or where it is read from a Tauc plot, which depends on the kind of transition that is assumed.", "Measured: optical gap 4.33 eV (zero-dimensional halide with isolated ZnI4 tetrahedra, diffuse reflectance)."], "structure": {"cell": {"a": 9.877, "b": 11.583, "c": 14.497}, "sites": [["Cs", "4c", 0.0843, 0.25, 0.0478], ["Cs", "8d", 0.0774, 0.0123, 0.3269], ["Zn", "4c", 0.1865, 0.25, 0.6055], ["I", "4c", 0.1374, 0.25, 0.7824], ["I", "4c", 0.325, 0.25, 0.2642], ["I", "4c", 0.4638, 0.25, 0.9923], ["I", "8d", 0.1904, 0.5588, 0.0625]], "relaxed_in": "r²SCAN+rVV10", "starting_structure": "a measured one from the Crystallography Open Database"}, "ground_state": {"method": "r²SCAN+rVV10", "program": "dft", "energy_above_hull_meV_per_atom": 0, "band_gap_eV": 3.69, "band_gap_with_spin_orbit_eV": 3.44, "magnetic_order": "none"}, "notes_on_the_results": {"notes": ["The remaining notes are on the crystal's structure and ground state.", "Learned potentials relaxed some other structures of this formula and put them higher, and DFT didn't calculate them, so one may still be lower.", "The ground state's band edges weren't searched for again with spin–orbit coupling, so its gap with that may be too wide."], "on_the_method": {"known_error": "In our tests on ten ionic halides to which it gave 4 to 6 eV, HSE06 was 1.1 to 2.6 eV narrower than the measured band gap."}}, "run_times": {"this_property": ["HSE06 single point with band energies (36 atoms, 4 k-points, bands at 6 k-points): 2.9 min on 32 vCPUs (Intel Xeon).", "HSE06 single point (36 atoms, 4 k-points): 32 s on 32 vCPUs (Intel Xeon).", "HSE06+SOC single point (36 atoms, 4 k-points): 4.3 min on 32 vCPUs (Intel Xeon).", "Together these used 4.1 vCPU-hours."]}}